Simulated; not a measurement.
{"formula": "Li2PaTe3", "space_group": "C2/m", "property": "relaxed structure and formation energy", "method": {"name": "r²SCAN+rVV10", "program": "dft", "known_error": "On compounds of Pa to Cm in our tests, with or without rVV10, it missed over 50 measured formation enthalpies by 0.07 to 0.08 eV per atom and 147 volumes by 2.2% on average. Its competing phases and elements may have used any of our builds. Put on one zero, their energies agreed within 0.13 meV per atom in nine of ten, but about one magnetic run in fifty ended in another state."}, "notes": ["A learned potential took the relaxation's first steps, and DFT finished it. No distortion of lower symmetry was looked for, except any that an order of spins or orbitals brings, so the crystal may be unstable against one.", "The values with spin–orbit coupling rest on a further run, with no atom moved and the spins started along c. All the others leave it out. With Pa to Cm we haven't tested the coupling's effect on the formation energy against measurement, and it can differ much between functionals and between programs.", "The hull is built from a list of measured and predicted phases of these elements, in the same method. Most of those were relaxed by a learned potential and then loosely by DFT, which in a few left the potential's cell as it was.", "In our tests the cohesive energies of Th to Cm missed by up to 1 eV per atom.", "A label such as Li1 counts that element's sites, in the structure's order.", "The formation energy is relative to bcc Li, tetragonal Pa and trigonal Te.", "Our list of phases has no other structure of this formula, so none was compared.", "Few compounds of Pa have been made, so a missing competing phase is likelier than usual.", "A partly filled 5f shell has several states in r²SCAN, and a calculation can end in one that is up to 0.1 eV per atom above the lowest, with another gap and another ranking of the magnetic orders.", "The moments on protactinium are the spins alone, without the orbital moment, which opposes the spin and is usually as large or larger. The real moments on protactinium, and their order, may be quite different, or they may vanish.", "Protactinium has no stable isotope, so this crystal is radioactive.", "Its gap is called direct or indirect in the zone of the magnetic cell, which is twice as large as the crystal's primitive cell and folds its bands.", "With moments on an open 5f shell, the gap in r²SCAN+rVV10 was typically one to two thirds of HSE06's in our tests, both without spin–orbit coupling, which may narrow them.", "With spin–orbit coupling a gap in r²SCAN+rVV10 is usually too narrow, so it needn't be nearer the real one than the gap without.", "r²SCAN+rVV10 can choose the wrong magnetic order, or give one to a crystal that really has none."], "caution": "Some of these results are doubtful; see the notes after them.", "values": {"formation_energy_eV_per_atom": -1.106, "energy_above_hull_meV_per_atom": 6, "cohesive_energy_eV_per_atom": 4.04, "band_gap_eV": 0.76, "gap_is_direct": true, "least_direct_gap_eV": 0.76, "density_g_per_cm3": 6.07, "volume_Å3_per_atom": 28.62, "magnetic_order": "antiferromagnetic", "kind_of_order_is_decided_in_this_method": true, "net_moment_μB_per_formula_unit": 0.0, "formation_energy_with_spin_orbit_eV_per_atom": -1.101, "band_gap_with_spin_orbit_eV": 0.59, "dimensions_of_bonding": 3, "is_polar": false, "nearest_neighbours_Å": {"Li–Te": 2.99, "Pa–Te": 3.08}, "neighbours": {"Li1": "6 Te (2 at 3.02 and 4 at 3.05 Å) [LiTe₆ octahedron]", "Li2": "6 Te (4 at 3.07 and 2 at 3.10 Å) [LiTe₆ octahedron]", "Li3": "6 Te (2 at 2.99, 2 at 3.04 and 2 at 3.09 Å) [LiTe₆ octahedron, angles 86 to 92°]", "Pa": "6 Te at 3.08 Å [PaTe₆ octahedron]", "Te1": "4 Li (1 at 3.02, 2 at 3.09 and 1 at 3.10 Å) and 2 Pa at 3.08 Å", "Te2": "4 Li at 2.99 to 3.07 Å and 2 Pa at 3.08 Å"}, "lowest_mixture_of_other_formulas": [{"formula": "Li2Te", "space_group": "Fm-3m", "share_of_atoms": 0.5, "formation_energy_eV_per_atom": -1.178, "structure_is_from": "the Materials Project"}, {"formula": "PaTe2", "space_group": "Immm", "share_of_atoms": 0.5, "formation_energy_eV_per_atom": -1.044, "structure_is_by_analogy": true}], "energy_above_that_mixture_meV_per_atom": 6}, "structure": {"cell": {"a": 7.544, "b": 13.073, "c": 7.406, "beta": 109.89}, "sites": [["Li", "2a", 0, 0, 0], ["Li", "2d", 0, 0.5, 0.5], ["Li", "4g", 0, 0.3274, 0], ["Pa", "4h", 0, 0.1661, 0.5], ["Te", "4i", 0.251, 0, 0.7583], ["Te", "8j", 0.2492, 0.1668, 0.2464]], "relaxed_in": "r²SCAN+rVV10", "before_relaxation": {"source": "a calculated one from the Alexandria database", "space_group": "C2/m", "cell": {"a": 7.482, "b": 12.956, "c": 7.453, "beta": 109.57}, "sites": [["Li", "2a", 0, 0, 0], ["Li", "2d", 0, 0.5, 0.5], ["Li", "4g", 0, 0.3288, 0], ["Pa", "4h", 0, 0.166, 0.5], ["Te", "4i", 0.2522, 0, 0.7567], ["Te", "8j", 0.2494, 0.1664, 0.2464]]}}, "notes_on_the_results": {"notes": ["Through their 6 Te, Li1 and Li3 each share edges with 8 Li and 4 Pa, and corners with 2 Li (Li–Te–Li 179°) and 4 Pa. Through its 6 Te, Li2 shares edges with 6 Li and 6 Pa, and corners with 6 Li (Li–Te–Li 179°). Through its 6 Te, Pa shares edges with 9 Li and 3 Pa, and corners with 6 Li.", "Spin–orbit coupling changes the gap by at most a third, and on average narrows the direct gaps by under a third of the least one, so the bands are taken not to be inverted by it. Its band edges weren't searched for again with spin–orbit coupling, so its gap with that may be too wide."]}, "run_times": {"relaxation_and_ground_state": ["The learned potential PET-MAD, first guess at the structure, which DFT may not use (12 atoms): 14 s on 4 vCPUs (AMD EPYC).", "r²SCAN+rVV10 single point, 6 runs (12 atoms): from 15 s (36 k-points, light settings) to 51 s (36 k-points, spin-polarised, light settings) on 4 vCPUs, summing to 3.1 min.", "r²SCAN+rVV10 single point, 12 runs (spin-polarised): from 7 s (24 atoms, 20 k-points, light settings) to 34 s (12 atoms, 192 k-points) on 16 vCPUs, summing to 3.5 min.", "r²SCAN+rVV10 relaxation, 3 runs (spin-polarised): from 33 s (12 atoms, 63 k-points, 6 steps) to 70 s (24 atoms, 30 k-points, 5 steps) on 16 vCPUs, summing to 2.3 min.", "r²SCAN+rVV10 single point (24 atoms, 20 k-points, spin-polarised, light settings): 99 s on 16 vCPUs (Intel Xeon).", "r²SCAN+rVV10 single point with band energies, 3 runs (24 atoms, spin-polarised): from 36 s (24 k-points, bands at 11 k-points) to 2.7 min (60 k-points, bands at 86 k-points) on 16 vCPUs (Intel Xeon), summing to 5.0 min.", "r²SCAN+rVV10 single point with band energies, 2 runs (24 atoms, 60 k-points, spin-polarised): 4.5 min (bands at 86 k-points) and 4.6 min (bands at 48 k-points) on 16 vCPUs (Intel Xeon).", "r²SCAN+rVV10+SOC single point with band energies (24 atoms, 24 k-points, bands at 11 k-points): 83 s on 16 vCPUs (Intel Xeon).", "Together these used 6.4 vCPU-hours."]}}